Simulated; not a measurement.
{"formula": "Na8UO6", "space_group": "R-3", "property": "lattice thermal conductivity", "of": {"temperature_K": 300}, "method": {"name": "the phonons' Boltzmann equation with three-phonon, four-phonon and isotope scattering but none by electrons, and wave-like tunnelling between branches, on forces from r²SCAN+rVV10", "program": "The DFT code, phono3py 4.13 and FourPhonon 1.3, with our own scripts for the force constants", "known_error": "In our test on six metals, against the lattice's part in published calculations that have the electrons' scattering, three came within 15% and three were about 2 to 4 times too high, and four carbides and nitrides that we checked for their high values were 4 to 9 times too high."}, "notes": ["The crystal is taken as perfectly ordered, and any mixing of its elements on one kind of site, as in a solid solution, would usually lower the conductivity, and greatly if their masses differ widely.", "The conductivity is a mean over directions, for the perfect lattice as it is at 0 K, whether or not that survives to this temperature.", "The force constants were fitted to the forces in 92 randomly displaced supercells, without the long-range forces of Born charges, which need a gap.", "Across weak bonds the value is the least sure: in three layered crystals, other random supercells moved it by 11 to 24%, and the ratio of the best direction to the worst by up to 37%.", "The strongest bonds set the cubic forces' share, which says little of a loosely held atom.", "The carriers' medians are weighted by the heat that each mode carries, and that of the free path needn't be the product of the other two. These medians follow whichever modes still carry the heat, so more scattering can raise them.", "The carriers' speed along a direction is only its part that way, and the figures that name no direction are of the mean.", "Branches are counted from the lowest at each wavevector.", "The phonons' mesh has 441 wavevectors, and a listed mode's share of the heat is that of all its equivalent wavevectors together. The modes nearest Γ also stand for the longer waves that the mesh misses, so their shares, and those of the lowest frequencies, depend on the mesh.", "Tunnelling between branches is in the conductivity, and is left out of the shares of the heat and of the medians.", "An element's sites are numbered in the order in which the structure lists them.", "The heat capacity and the diffusivity too are the vibrations' alone.", "The supercells' electrons are smeared by 0.2 eV, which weakens any anomaly that comes from the Fermi surface.", "Wavevectors q are in the reciprocal axes of the conventional cell.", "The vibrations are calculated without spin–orbit coupling, which can shift them with such heavy atoms."], "caution": "Some of these results are doubtful; see the notes after them.", "values": {"conductivity_W_per_m_K": 4.2, "conductivity_by_axis_W_per_m_K": {"a": 5.3, "b": 5.3, "c": 2.0}, "isotopically_pure_conductivity_W_per_m_K": 4.2, "conductivity_in_100_nm_grains_W_per_m_K": 2.8, "conductivity_by_axis_within_one_100_nm_grain_W_per_m_K": {"a": 3.7, "b": 3.7, "c": 0.82}, "frequency_below_which_heat_is_carried_in_100_nm_grains_cm-1": {"50%": 48, "90%": 156}, "percent_of_heat_by_the_lowest_three_branches_in_100_nm_grains": 87, "lattice_thermal_diffusivity_mm2_per_s": 2.0, "isochoric_heat_capacity_MJ_per_m3_K": 2.12, "heat_carriers": {"median_free_path_nm": 50, "median_speed_km_per_s": 2.8, "median_lifetime_ps": 13, "percent_of_heat_capacity_that_carries_half_the_heat": 0.76}, "heat_carriers_along_the_best_direction": {"median_speed_km_per_s": 2.3, "median_lifetime_ps": 13, "percent_of_heat_capacity_that_carries_half_the_heat": 0.65}, "heat_carriers_along_the_worst_direction": {"median_speed_km_per_s": 2.0, "median_lifetime_ps": 52, "percent_of_heat_capacity_that_carries_half_the_heat": 0.07}, "frequency_below_which_heat_is_carried_cm-1": {"50%": 47, "90%": 86}, "percent_of_heat_by_frequency_cm-1": {"0 to 20": 14, "20 to 40": 22, "40 to 60": 38, "60 to 80": 13, "80 to 100": 4, "100 to 120": 0, "120 to 140": 1, "140 to 160": 1, "160 to 180": 1, "180 to 200": 1, "over 200": 4}, "percent_of_heat_by_branch": {"1": 29, "2": 25, "3": 37, "4": 0, "5": 0, "6": 0, "7 to 45": 8}, "modes_that_carry_the_most_heat": [{"branch": 1, "at": "q = (0, 1/7, 1/3)", "equivalent_wavevectors": 6, "frequency_cm-1": 20, "speed_km_per_s": 2.6, "lifetime_ps": 58, "percent_of_heat": 4.0}, {"branch": 3, "at": "q = (0, 0, 1/3)", "equivalent_wavevectors": 2, "frequency_cm-1": 15, "speed_km_per_s": 3.3, "lifetime_ps": 240, "percent_of_heat": 3.9}, {"branch": 1, "at": "q = (1/7, 0, 1/3)", "equivalent_wavevectors": 6, "frequency_cm-1": 20, "speed_km_per_s": 2.6, "lifetime_ps": 51, "percent_of_heat": 3.5}, {"branch": 3, "at": "q = (1/7, 0, 0)", "equivalent_wavevectors": 6, "frequency_cm-1": 46, "speed_km_per_s": 4.6, "lifetime_ps": 13, "percent_of_heat": 3.3}, {"branch": 1, "at": "q = (1/7, 0, 0)", "equivalent_wavevectors": 6, "frequency_cm-1": 14, "speed_km_per_s": 2.3, "lifetime_ps": 47, "percent_of_heat": 3.0}, {"branch": 3, "at": "q = (0, 1/7, 1/3)", "equivalent_wavevectors": 6, "frequency_cm-1": 46, "speed_km_per_s": 4.6, "lifetime_ps": 13, "percent_of_heat": 2.9}, {"branch": 3, "at": "q = (1/7, 0, 1/3)", "equivalent_wavevectors": 6, "frequency_cm-1": 46, "speed_km_per_s": 4.5, "lifetime_ps": 13, "percent_of_heat": 2.8}, {"branch": 3, "at": "q = (1/7, 0, 2/3)", "equivalent_wavevectors": 6, "frequency_cm-1": 47, "speed_km_per_s": 4.5, "lifetime_ps": 15, "percent_of_heat": 2.3}], "heat_capacity_weighted_anharmonic_linewidth_percent_of_frequency": 2.7, "cubic_forces_at_classical_thermal_displacements_percent_of_harmonic": 19, "four_phonon_percent_of_heat_carrying_phonons_scattering": 6, "tunnelling_percent_of_conductivity": 5}, "structure": {"cell": {"a": 5.821, "c": 26.038}, "sites": [["Na", "6c", 0, 0, 0.3332], ["Na", "18f", 0.0017, 0.3585, 0.0963], ["U", "3a", 0, 0, 0], ["O", "18f", 0.0009, 0.2944, 0.9526]], "relaxed_in": "r²SCAN+rVV10", "starting_structure": "a calculated one from the Alexandria database"}, "ground_state": {"method": "r²SCAN+rVV10", "program": "dft", "energy_above_hull_meV_per_atom": 25, "magnetic_order": "none"}, "notes_on_the_results": {"notes": ["In r²SCAN+rVV10 the crystal has no gap, or one of under 0.1 eV. Heat that electrons carry, which is most of a good metal's, is left out, and so is their scattering of phonons. In our test, InAs, InSb and black phosphorus, whose calculated gaps are under 0.1 eV, came within 13% of their measured conductivities. Cu, TiC and θ-TaN came within 15% of the lattice's part in published calculations that have that scattering, but W was 4 times as high. Al was about 2 to 3.5 times as high as published even without it. TiN, HfN, TaC and NbC, which were checked for their high values, were 4 to 9 times as high as published lattice parts.", "The conductivity would be 7% higher without four-phonon scattering, and 3% lower in the relaxation-time approximation.", "Our own correction for the longest sound waves, which phono3py's mesh samples poorly, gives 12% of the conductivity.", "The grains' walls are taken to scatter every phonon. The conductivity in grains includes 0.21 W/(m K) of tunnelling, which was calculated again with the walls' scattering added to the modes' widths. The values by axis within one grain include tunnelling.", "Tunnelling isn't calculated again for the mean values without four-phonon scattering and with one isotope of each element, but is held at 0.21 W/(m K).", "By the fitted force constants, the lowest optical mode at Γ is 109 cm⁻¹, moving the atoms mostly perpendicular to c, with 88% of its kinetic energy on Na (88% on Na2) and 12% on O; and the lowest mode of the waves that double the cell, at q = (0, 0, 3/2), is 9 cm⁻¹, moving the atoms mostly perpendicular to c, with 46% of its kinetic energy on U, 35% on Na (26% on Na2) and 19% on O. Under 40 cm⁻¹ the fit can be off by tens of cm⁻¹, and can hide a weak instability. A mode can be low because its atoms are heavy, so these shares needn't show which atom is held most loosely.", "In its harmonic spectrum, by frozen waves, a mode at Γ or on the zone's boundary is too soft, beside the calculation's noise, to be sure of its frequency or that it's real.", "The remaining notes are on the crystal's structure and ground state.", "r²SCAN puts the filled 5f levels of uranium too high and the empty ones too low, which can close a gap. Such salts are usually insulators, so the real crystal may well have a gap.", "Spin–orbit coupling takes the ground state's density of states at the Fermi level from 0.14 to 0.18 per eV per atom."]}, "run_times": {"this_property": ["Drawing of randomly displaced supercells: 2 s on 4 vCPUs (Intel Xeon).", "r²SCAN+rVV10 single point, 96 runs: from 25 s (75 atoms, 15 k-points) to 3.2 min (75 atoms, 48 k-points) on 16 vCPUs, summing to 95 min.", "phono3py and FourPhonon, phonon Boltzmann transport with three-phonon scattering and randomly sampled four-phonon processes, after a fit of force constants to given forces (15 atoms, 441 three-phonon q-points): 4.8 min on 16 vCPUs (AMD EPYC).", "Together these used 27 vCPU-hours."]}}